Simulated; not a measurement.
{"film": "amorphous Ga–Zn oxide (Ga:Zn = 5:1)", "defect": "an added H₂ molecule", "series": "H₂ molecules in amorphous Ga–Zn oxide (Ga:Zn = 5:1), from site to site", "method": "Plane-wave PAW DFT in our DFT code, at the one k-point (¼, ¼, ¼) and at the film's own fixed lattice. r²SCAN found the structures, with the middle of a smooth cutoff at 330 eV in the searches and then at 540 eV. HSE06, DD-PBE0 and HISS are single points at those structures, at 510 eV. DD-PBE0 has 1/ε∞ = 0.309 of exact exchange, by the film's calculated ε∞, and HISS is a double range-separated hybrid. An even number of electrons was relaxed without spin, and then tested for a lower magnetic state in r²SCAN, but in the hybrids only at saddles with a narrow gap. \"HSE06, relaxed\" is no single point, but has each structure converged again in HSE06. At each charge DFT relaxed starting structures about the site, and for a full shell that stayed there a learned potential proposed more. The lowest form at the site was taken, which needn't be the lowest in the cell. Where hops were searched, it then settled, step by step, into any lower minimum that it reaches with its electrons kept, either over less than 0.2 eV or, if that minimum is no hop away, by a way no higher than its lowest hop. Values are for the settled form unless they say otherwise. Only intact H₂ was searched, and a split pair may lie lower. Its turning is treated as a harmonic vibration, which is crude in a wide void. A formation energy has the Fermi level at the conduction edge, counts O from ½O₂ and H from ½H₂ at rest, and has Kumagai and Oba's correction for a charge's images. A level (q/q′) is the Fermi level at which those charges tie. Levels are counted from the same method's conduction edge in the perfect cell, with its atoms at rest, so a negative one is in the gap and a positive one in the band. That edge is at Γ, from a 2×2×2 mesh. Electrons that spread over more than a quarter of the atoms are the band's, and give no value. Atoms' shares and charges, lengths and harmonic wavenumbers are r²SCAN's. A free energy adds the ideal gas and three modes for each atom that comes or goes, and no other change in the film's vibrations or edges. To see whether the glass itself had relaxed, each full shell's form was undone, with any missing O put back in the best of up to 25 holes. A form one hop away wasn't, and may include such a gain. It's the end of one of the lowest few hops, and others may end lower. In, Ga and Zn count as bonded to O within 2.65, 2.35 and 2.5 Å, and to H within 2.45, 2.2 and 2.25. A bond to O is broken or made if it passes that by 0.15 Å on both sides. Coordinates are in Å from the O, the vacant site, the H or the middle of two H.", "film's_making": "The film is modelled by 8 cubic, periodic and stoichiometric cells of 174 atoms, with no surface and no hydrogen of their own. A learned potential cooled each from a melt, at 10 K/ps from 1,900 to 700 K, at no pressure. r²SCAN relaxed the cells to zero pressure, though a cube keeps a shear stress of about 1 GPa, and aged them: it put a vacancy (neutral, and +2) or a proton at each O, or a hydride beside each metal atom, relaxed, undid that and relaxed again, and kept any form that was over 0.04 eV lower with no O–O or metal–metal bond. A wider search can still find lower ones. A sputtered or ALD film isn't made so, and its structure may differ.", "known_errors": "At 34 sites r²SCAN's search was repeated with twice the effort and another seed. Of their 60 forms, 49 kept their energy within 0.05 eV. Seven came out lower, by up to 0.4 eV (about 30% of r²SCAN's gap), and four higher, by up to 0.75. Forms in five compositions were relaxed again in cells eight times as large, in r²SCAN at the lower cutoff and with no new search. Some bare vacancies then gave their electrons to the band, and fell by 0.4 to 1.5 eV (30% of r²SCAN's gap or more), so the small cell can hold forms that a film wouldn't. They were all three neutral ones whose filled level lay within 0.3 eV of the conduction edge, three of 13 from there to 0.7, and seven of nine at +1 within 0.6, but none of 13 deeper forms. With electrons kept at the defect, 39 levels moved by 0.05 eV (root mean square; 4% of that gap), and 81 formation energies by 0.06, but 20 others, in which more than five atoms move over 0.5 Å, by 0.18 (15%). At the same structures, 16 r²SCAN levels differed in VASP by 0.04 eV, and 40 formation energies by 0.07 (root mean squares; 3 and 5% of the gap). From each method's conduction edge, 29 levels lay on average 0.57 eV higher in r²SCAN than in the RPA with G₀W₀'s edge, and 0.40 higher in HSE06 (19 and 14% of G₀W₀'s gap). DD-PBE0's and HISS's differed from the RPA's by 2 and 5% of it (root mean squares), though their gaps are 17% wider.", "lab_check": "We found no measured energy of H₂ in such a film, so that is unchecked. In crystalline ZnO, r²SCAN's harmonic H–H stretch was 1.4% under the one that measured lines imply.", "cell": {"atoms": "Ga60 Zn12 O102", "side_Å": 12.83, "film's_density_g/cm³": 5.2}, "site": "cell 3, site 112, an O that was chosen beside its cell's widest void", "cell's_gap_eV": {"r²SCAN": 2.12, "HSE06": 3.35, "DD-PBE0": 4.66, "HISS": 4.3, "HSE06, relaxed": 3.4}, "charges": [{"charge": "0", "starting_structures": "33, of which 5 went to another place or bonding", "hydrogen_is": "H₂", "hydrogen": [{"nearest_O_Å": 2.578, "other_H_Å": 0.748, "Bader_charge_e": -0.02}, {"nearest_O_Å": 2.362, "other_H_Å": 0.748, "Bader_charge_e": 0.02}], "from_the_chosen_site_Å": 2.84, "film's_change": {"furthest_move": "O by 1.58 Å", "move_over_0.5_Å": "3 O and 1 Zn", "bonds_broken": "1 Ga–O", "bonds_made": "1 Zn–O"}, "atoms_within_3.5_Å_xyz": "H -0.32 0.16 0.12; H 0.32 -0.16 -0.12; Ga 1.48 0.36 2.04; O 2.56 -0.16 0.60; O -0.42 0.82 -2.60; O -1.89 -1.88 -0.96; Zn -2.03 -0.22 -1.98; O 0.07 1.65 2.33; O -2.14 -0.39 1.86; O 1.18 -2.49 -0.94; O -2.36 1.48 -1.16; O 0.75 -1.15 2.81; Ga -0.53 -3.04 -0.59; Ga -0.95 -1.78 2.43; Ga -1.68 1.34 2.51; Ga -0.90 2.51 -1.98; O 2.20 2.53 -0.16; Ga 3.22 1.08 -0.76", "H's_wavenumbers_cm⁻¹": [4313, 556, 467, 405, 310, 239], "formation_energy_eV": {"r²SCAN": 0.07, "HSE06": 0.18, "DD-PBE0": 0.16, "HISS": 0.15, "HSE06, relaxed": 0.18}, "a_lower_form_one_hop_away": {"hop": "from H₂ to one H on metal and a hydroxyl", "barrier_in_r²SCAN_eV": 0.96, "formation_energy_eV": {"r²SCAN": -0.13, "HSE06": -0.06, "DD-PBE0": -0.14, "HISS": -0.26, "HSE06, relaxed": -0.07}}, "to_add_for_a_free_energy_eV": {"for its H, against 0.05 bar of H₂": {"100 °C": 0.58}}}], "note_on_the_runs": "A run of rough relaxations has up to four, with the time of all and the steps of the longest.", "run_times": ["rough r²SCAN relaxations of a search, in our DFT code, 12 runs (174 to 176 atoms): 55 to 1,458 s each on 4 vCPUs (AMD EPYC, AMD EPYC 9755, Intel Xeon).", "relaxations with a learned potential, and not DFT (176 atoms): 8 s on one shared H100.", "r²SCAN relaxation and single point, in our DFT code, 3 runs (174 to 176 atoms): 266 to 388 s each on 8 vCPUs (AMD EPYC 9755, Intel Xeon).", "single points in HSE06, DD-PBE0, HISS, with the search for lower states, in our DFT code, 2 runs (174 to 176 atoms): 50 to 65 s each on one H100.", "HSE06 relaxation and single point, in our DFT code, 2 runs (174 to 176 atoms): 24 to 27 s each on one H100.", "r²SCAN force constants by finite differences, in our DFT code (176 atoms): 749 s on 8 vCPUs (AMD EPYC 9755).", "the molecule H₂ in each method, in our DFT code (2 atoms): 41 s on one H200.", "single points in r²SCAN, HSE06, DD-PBE0, HISS, with the search for lower states, in our DFT code (174 atoms): 124 s on one H100.", "single points in HSE06, with the search for lower states, in our DFT code (174 atoms): 39 s on one H100."]}